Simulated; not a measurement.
{"formula": "Ag2Zn4Al", "space_group": "R-3m", "property": "Bader charges", "method": {"name": "r²SCAN, with Bader's analysis of the density", "program": "our DFT code", "known_error": "In our tests on over 100 crystals, our DFT code's and VASP's mean charges of an element differed by 0.01 e in the median, and by about 0.3 e at most, in perchlorates, where our DFT code's match a calculation with all the electrons."}, "notes": ["Sites are numbered by element in the order of the structure's list, and are given only where an element's atoms differ by 0.05 e or more.", "A Bader charge is not an oxidation state: in a salt it's usually smaller, and in an alloy it also counts how the atoms share the space.", "Our own script averages the atoms' charges, and gives any maximum of the density on a bond between two like atoms of a non-metal or metalloid to those atoms.", "Electrons between the atoms, as in an electride, count as an atom's unless the density has a maximum there."], "structure": {"cell": {"a": 2.811, "c": 48.61}, "sites": [["Ag", "6c", 0, 0, 0.2345], ["Zn", "6c", 0, 0, 0.1447], ["Zn", "6c", 0, 0, 0.2881], ["Al", "3a", 0, 0, 0]], "relaxed_in": "r²SCAN", "starting_structure": "a calculated one from the Alexandria database"}, "values": {"mean_charges_e": {"Ag": -0.15, "Zn": -0.03, "Al": 0.43}, "charges_of_unlike_sites_e": {"Zn1": 0.1, "Zn2": -0.17}, "mean_basin_volumes_Å3": {"Ag": 17.8, "Zn": 15.4, "Al": 13.7}}, "ground_state": {"method": "r²SCAN", "program": "our DFT code", "energy_above_hull_meV_per_atom": 117, "magnetic_order": "none"}, "run_times": {"this_property": ["Our DFT code, r²SCAN single point with Bader charges (7 atoms, 784 k-points): 12 s on 4 vCPUs (AMD EPYC)."]}}